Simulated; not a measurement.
{"material": "Ag₃In with Fe on 5 of 15 Ag sites", "family": "alloyed compounds of solder joints and wire bonds", "design": {"compound": "Ag3In", "pad_additive": "Fe", "pad_percent": 30, "solder_additive": "none", "solder_percent": 10}, "formula": "Ag2FeIn", "started_from": "a measured structure of the plain compound (Campbell et al., Canadian Journal of Chemistry, 1970; Crystallography Open Database 1510013)", "space_group_of_that_start": "Pm-3m", "method": "r²SCAN, at 0 K, with the cell and atoms relaxed and without spin–orbit coupling", "check_against_measurements": {"summary": "For plain compounds the change of volume passed its check against diffraction, where differences between two missed by 1.6 percentage points (root mean square, 106 crystals), or 2.1 for those of Fe and Co (19). So did an additive's effect on it in alloys without Fe or Co, missing by 0.8 in 10 series. The heat was compared with calorimetry on 52 crystals, and on 11 additions, whose effects it missed by 3.7 kJ for each mole of atoms, against a bar of 2.5, and the energy above rivals is unchecked.", "properties": {"change of volume": {"bar": "missed, with an error in an additive's effect of 1.01 percentage points in alloys with Fe or Co, the only ones that missed, against a bar of 1 and 1.7 for predicting no change", "least_change_taken_as_resolved": "2.2 percentage points"}, "heat of reaction": {"bar": "missed, with an error in a change of 11 kJ for each mole of atoms, against a bar of 8 and 27 for predicting no change", "least_change_taken_as_resolved": "11.1 kJ/mol of atoms"}}}, "warnings": "The compound is in the lowest of the ordered structures that were tried, which isn't always the one that is known, and it may form only when hot or under pressure. Most measured compounds of Cu, Ni, Fe and Co give out more heat than is calculated, so a positive heat needn't mean that one doesn't form. The rivals are the elements and a list of binary compounds, calculated in the same way, with no solid solutions or ternary compounds. Phonons aren't tested.", "volume_change_on_forming_from_the_solid_elements_percent": -5.41, "heat_of_formation_kJ_per_mole_of_atoms": 9.65, "energy_above_its_rivals_kJ_per_mole_of_atoms": 13.65, "rivals_lowest_mixture_by_shares_of_the_atoms": {"Fe": 0.25, "Ag9In4": 0.696, "AgIn2": 0.054}, "largest_move_of_an_atom_on_relaxing_angstrom": 0.32, "largest_strain_of_the_cells_shape_percent": 4.8, "passes_the_test_of_stability": false, "test_of_stability": "On relaxing, no atom moves by over 0.6 Å and the cell's shape strains by at most 12%. The crystal also lies at most 5 kJ for each mole of atoms above its rivals, or, if the compound without additives already lies above its own rivals, at most 5 kJ more than that.", "volume_cubic_angstrom_per_atom": 17.171, "density_g_per_cm3": 9.342, "structure_before_relaxing": {"cell_angstrom": [[5.7547, 0.0, 0.0], [0.0, 7.048, 0.0], [-2.8773, -2.3493, 8.3062]], "symbols": ["Ag", "Ag", "Ag", "In", "Ag", "Ag", "Ag", "In", "Fe", "Fe", "Fe", "In", "Ag", "Ag", "Fe", "In", "Fe", "Ag", "Ag", "In"], "fractional_positions": [[0.1, 0.9, 0.7], [0.2, 0.3, 0.9], [0.5, 0.0, 0.0], [0.0, 0.0, 0.0], [0.9, 0.1, 0.3], [0.0, 0.5, 0.5], [0.3, 0.2, 0.6], [0.8, 0.2, 0.6], [0.7, 0.3, 0.9], [0.8, 0.7, 0.1], [0.1, 0.4, 0.2], [0.6, 0.4, 0.2], [0.5, 0.5, 0.5], [0.6, 0.9, 0.7], [0.9, 0.6, 0.8], [0.4, 0.6, 0.8], [0.3, 0.7, 0.1], [0.4, 0.1, 0.3], [0.7, 0.8, 0.4], [0.2, 0.8, 0.4]]}, "structure_after_relaxing": {"cell_angstrom": [[5.922, -0.0151, -0.0128], [-0.0187, 7.1011, 0.2545], [-2.9733, -2.0606, 8.0986]], "symbols": ["Ag", "Ag", "Ag", "In", "Ag", "Ag", "Ag", "In", "Fe", "Fe", "Fe", "In", "Ag", "Ag", "Fe", "In", "Fe", "Ag", "Ag", "In"], "fractional_positions": [[0.09331, 0.88561, 0.69788], [0.21034, 0.28351, 0.90417], [0.50806, -0.0214, 0.01031], [-0.0073, -0.00755, 0.00189], [0.90727, 0.12607, 0.30334], [0.00102, 0.50753, 0.50544], [0.31314, 0.19771, 0.6101], [0.80313, 0.20679, 0.60934], [0.73778, 0.32564, 0.91977], [0.82411, 0.66598, 0.08376], [0.08261, 0.41817, 0.17738], [0.5973, 0.41676, 0.19572], [0.49972, 0.50961, 0.50144], [0.60242, 0.89166, 0.69822], [0.905, 0.58697, 0.82837], [0.40461, 0.59258, 0.81202], [0.25098, 0.67776, 0.08493], [0.39257, 0.12361, 0.2985], [0.68419, 0.81071, 0.37201], [0.1897, 0.8023, 0.38542]]}, "additives_sites": "One ordered arrangement, the lowest that the learned potential PET-MAD found on relaxing candidates. It also gave the starting volume.", "moments_from_a_parallel_start_bohr_magnetons": [-0.01, -0.01, -0.01, -0.05, -0.0, -0.01, -0.0, -0.02, 2.92, 2.84, 2.94, -0.05, -0.01, -0.01, 2.94, -0.05, 2.9, -0.01, -0.01, -0.03], "unused_percentage": "Where the design's additive is \"none\", nothing is added, and the percentage beside it has no effect.", "run_times": ["search of arrangements with the learned potential PET-MAD (20 atoms): 84 s on 16 vCPUs (Intel Xeon).", "r²SCAN relaxation of the cell, 2 runs (20 atoms): 2,035 to 2,955 s each on 16 vCPUs (AMD EPYC).", "r²SCAN relaxation of the cell, 2 runs (20 atoms): 850 to 2,135 s each on 60 vCPUs (AMD EPYC, Intel Xeon)."]}